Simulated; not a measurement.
{"formula": "Ca2LaNi2Pt7", "space_group": "R-3m", "property": "electric field gradients and quadrupole couplings", "method": {"name": "r²SCAN", "program": "our DFT code", "known_error": "These runs use our DFT code's usual PAW data, as the ground state did."}, "notes": ["The gradients are for atoms at rest. Vzz is the tensor's principal value of largest size. A coupling is the size of eQVzz/h, for the isotope's tabulated quadrupole moment Q (Stone, IAEA, INDC(NDS)-0833, 2021). A site's number counts its element's sites in the structure's order.", "Spin–orbit coupling is left out, which can move the gradients at and beside Pt. In our tests it moved some heavy elements' by next to nothing, and Bi's in Bi₂Se₃ by over half.", "The gradients are those of the magnetic state, whose order, uneven filling of the orbitals or slight distortion can give a site a gradient or an asymmetry that the structure's symmetry forbids. Where it makes a site's atoms differ, the largest is given. An NQR line leaves out the hyperfine field of that order, which would split it.", "The remaining notes are on the crystal's structure and ground state.", "r²SCAN can give a metal moments that are too large, or that the real one lacks, and can choose the wrong order."], "caution": "Some of these results are doubtful; see the notes after them.", "structure": {"cell": {"a": 5.379, "c": 25.519}, "sites": [["Ca", "6c", 0, 0, 0.1425], ["La", "3a", 0, 0, 0], ["Ni", "6c", 0, 0, 0.3329], ["Pt", "3b", 0, 0, 0.5], ["Pt", "18h", 0.1658, 0.8342, 0.2539]], "relaxed_in": "r²SCAN", "starting_structure": "a calculated one from the Open Quantum Materials Database"}, "values": {"sites": {"Ca": {"Vzz_1e21_V_per_m2": 0.16, "asymmetry": 0.0, "isotope": "43Ca", "quadrupole_coupling_size_MHz": 0.157, "highest_NQR_line_MHz": 0.034}, "La": {"Vzz_1e21_V_per_m2": 8.88, "asymmetry": 0.0, "isotope": "139La", "quadrupole_coupling_size_MHz": 44.2, "highest_NQR_line_MHz": 9.48}, "Ni": {"Vzz_1e21_V_per_m2": 0.74, "asymmetry": 0.0, "isotope": "61Ni", "quadrupole_coupling_size_MHz": 2.91, "highest_NQR_line_MHz": 1.45}, "Pt1": {"Vzz_1e21_V_per_m2": -24.1, "asymmetry": 0.0, "Vzz_axis": "along c"}, "Pt2": {"Vzz_1e21_V_per_m2": -24.9, "asymmetry": 0.36, "Vzz_axis": "at 42° to its shortest bond (to Ni)"}}}, "ground_state": {"method": "r²SCAN", "program": "our DFT code", "energy_above_hull_meV_per_atom": 6, "magnetic_order": "antiferromagnetic"}, "notes_on_the_results": {"notes": ["By Löwdin's projections in our DFT code, Pt1's d orbitals hold 9.04 electrons, and dxy + dx²−y² − (dxz + dyz)/2 − dz² is +0.17, with z along the axis of Vzz; Pt2's d orbitals hold 9.02 electrons, and dxy + dx²−y² − (dxz + dyz)/2 − dz² is +0.15, with z along the axis of Vzz. These counts move charge from anions to cations, so they compare only between sites with like neighbours, and to about 0.03 electron. A positive imbalance makes Vzz more positive, but uneven p orbitals, which aren't counted, often outweigh it.", "The gradient at Pt1 and Pt2 is what is left of large parts that cancel.", "The gradient at Ni is less sure than the known error says. In our repeats of gradients over 0.3 × 10²¹ V/m² that passed our other checks, our DFT code's and VASP's sizes differed by over a quarter at 17 of 48 sites of Ni, against 4% of the sites of most other elements.", "At Ca, La and Ni, a coarser mesh of k-points may change the gradient by up to a quarter, or by 0.04 × 10²¹ V/m² where it is small.", "We haven't compared a gradient at Pt1 and Pt2 with measurement, so the known error doesn't cover it."]}, "run_times": {"this_property": ["Our DFT code, r²SCAN single point with electric field gradients (24 atoms, 432 k-points, spin-polarised): 4.6 min on 16 vCPUs (Intel Xeon).", "Our DFT code, r²SCAN single point with electric field gradients on a coarser k-mesh as a check (24 atoms, 256 k-points, spin-polarised): 3.9 min on 16 vCPUs (Intel Xeon).", "Our DFT code, r²SCAN single point (24 atoms, 256 k-points, spin-polarised): 75 s on 16 vCPUs (AMD EPYC).", "Together these used 2.6 vCPU-hours."]}}